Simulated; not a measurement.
{"formula": "ErNbO4", "space_group": "C2/c", "property": "Seebeck coefficient against doping and temperature", "of": {"carriers": "holes"}, "method": {"name": "Boltzmann equation at a constant relaxation time, on r²SCAN's bands with spin–orbit coupling", "program": "VASP 6.6.1 and BoltzTraP2 26.3.1", "known_error": "In our only tests with gaps over 1 eV in r²SCAN, on three oxides and TiCoSb, whose gaps reach 2.2 eV, it fell short of all 14 measured coefficients, typically by a third."}, "notes": ["The bands are VASP's, with its own PAW files, since our DFT code can't give spin–orbit coupling with the PAW files that we made to hold 4f in the core. So their gap without the coupling can differ from the ground state's.", "BoltzTraP2 interpolated the bands from 339 k-points that symmetry leaves distinct, and misses further points near the edges by about 2 meV.", "Each mass is that of one parabolic band with as many holes and the same conductivity or Seebeck coefficient.", "The values without an axis are for grains of all orientations side by side. In so low a symmetry the axes are the conductivity's principal ones, which are found anew at each doping and temperature.", "While one sign of carrier conducts, the coefficient depends on how the relaxation time changes with energy, and not on its length. The second set of values has scattering in proportion to the density of states, which in doped crystals missed measurements by more, nearly always falling short, and sometimes had the wrong sign.", "Doping only moves the Fermi level in the static crystal's bands, which is crude at 10²¹ per cm³. Phonon drag and polarons are left out, and whether the crystal can be so doped or so heated isn't calculated.", "The remaining notes are on the crystal's structure and ground state.", "Er is calculated as trivalent, with its 4f electrons held in the core, so their moment and levels are left out. Its PAW file is pslibrary's, regenerated with an added f projector that was set by agreement with VASP.", "The gap in r²SCAN is usually too narrow, but the 4f levels that are left out, above all Pr's and Tb's, can really lie inside a wide gap, and make the real one narrower still."], "caution": "Some of these results are doubtful; see the notes after them.", "values": {"net_doping_per_cm3": [1e+18, 1e+19, 1e+20, 1e+21], "seebeck_coefficient_microvolt_per_K": {"300 K": [629, 431, 241, 101], "600 K": [745, 547, 351, 175], "900 K": [810, 612, 414, 226]}, "seebeck_coefficient_with_scattering_by_density_of_states_microvolt_per_K": {"300 K": [562, 364, 176, 29], "600 K": [659, 461, 265, 88], "900 K": [724, 525, 328, 141]}, "seebeck_coefficient_by_axis_microvolt_per_K": {"best conducting": {"300 K": [616, 419, 228, 91], "600 K": [727, 529, 333, 159], "900 K": [792, 594, 396, 209]}, "second": {"300 K": [642, 444, 253, 100], "600 K": [748, 549, 353, 172], "900 K": [809, 611, 413, 223]}, "third": {"300 K": [660, 463, 274, 143], "600 K": [803, 605, 409, 227], "900 K": [858, 660, 462, 268]}}, "conductivity_over_relaxation_time_1e18_per_ohm_m_s": {"300 K": [0.012, 0.12, 1.2, 10], "600 K": [0.0094, 0.094, 0.93, 8.1], "900 K": [0.0071, 0.071, 0.7, 6.4]}, "conductivity_over_relaxation_time_by_axis_1e18_per_ohm_m_s": {"best conducting": {"300 K": [0.021, 0.21, 2.0, 16], "600 K": [0.015, 0.15, 1.4, 12], "900 K": [0.01, 0.1, 0.99, 8.7]}, "second": {"300 K": [0.012, 0.12, 1.2, 10], "600 K": [0.0098, 0.097, 0.96, 8.4], "900 K": [0.0073, 0.073, 0.72, 6.6]}, "third": {"300 K": [0.0036, 0.036, 0.36, 4.0], "600 K": [0.004, 0.04, 0.4, 4.2], "900 K": [0.0039, 0.039, 0.39, 3.9]}}, "fermi_level_below_the_valence_band_top_eV": {"300 K": [-0.12, -0.06, 0.0, 0.1], "600 K": [-0.32, -0.2, -0.08, 0.07], "900 K": [-0.54, -0.36, -0.18, 0.01]}, "conductivity_mass_in_electron_masses": {"300 K": [2.3, 2.3, 2.4, 2.8], "600 K": [3.0, 3.0, 3.0, 3.5], "900 K": [4.0, 4.0, 4.0, 4.4]}, "seebeck_mass_in_electron_masses": {"300 K": [2.9, 2.9, 2.9, 3.7], "600 K": [3.5, 3.5, 3.5, 3.9], "900 K": [3.9, 3.9, 3.9, 4.0]}, "highest_power_factor_over_relaxation_time_1e10_W_per_m_K2_s": {"300 K": 10, "600 K": 25, "900 K": 33}, "doping_at_that_power_factor_per_cm3": {"300 K": 1e+21, "600 K": 1e+21, "900 K": 1e+21}, "seebeck_coefficient_at_that_power_factor_microvolt_per_K": {"300 K": 101, "600 K": 175, "900 K": 226}, "gap_of_these_bands_eV": 4.11}, "structure": {"cell": {"a": 7.037, "b": 10.872, "c": 5.067, "beta": 132.05}, "sites": [["Er", "4e", 0, 0.1282, 0.25], ["Nb", "4e", 0, 0.6092, 0.25], ["O", "8f", 0.1633, 0.2884, 0.6624], ["O", "8f", 0.2508, 0.0322, 0.7951]], "relaxed_in": "r²SCAN", "starting_structure": "a calculated one from the Materials Project"}, "ground_state": {"method": "r²SCAN", "program": "our DFT code", "energy_above_hull_meV_per_atom": 0, "magnetic_order_without_4f_moments": "none"}, "notes_on_the_results": {"notes": ["The bands have a gap of 4.11 eV, against a gap of 4.12 eV without spin–orbit coupling. The 4f electrons of Er are held in the core. That leaves out their moments, which would scatter the carriers, and their levels, which may lie in the gap and trap them.", "Within 0.3 eV of their top, the valence bands have maxima at Γ (one valley), at a point near k = (0.32, 0.99, −0.36) (2 valleys, 0.13 eV lower) and at the zone-boundary point k = (0, 1, 0) (one valley, in one spin–orbit branch, 0.15 eV lower). Here k is in the reciprocal axes of the conventional cell. Valleys with a barrier of under 15 meV between them count as one. Where the coupling parts the spins, a valley that is named for a point may lie beside it.", "The highest power factor is sought among the dopings of 10¹⁷ to 10²¹ per cm³ that give the coefficient the carriers' own sign, and leave the Fermi level within 0.5 eV of the gap. At 300, 600 and 900 K it is still rising at one of those limits."]}, "run_times": {"this_property": ["VASP, r²SCAN single point, 2 runs (12 atoms): 85 s (32 k-points, light settings) and 5.1 min (144 k-points) on 4 vCPUs (AMD EPYC).", "VASP, r²SCAN single point with band energies (12 atoms, 75 k-points, bands at 197 k-points): 9.1 min on 16 vCPUs (AMD EPYC).", "VASP, r²SCAN+SOC single point with band energies, 3 runs (12 atoms, 75 k-points): from 17 min (bands at 40 k-points) to 48 min (bands at 251 k-points) on 16 vCPUs (AMD EPYC), summing to 86 min.", "BoltzTraP2, band interpolation and Boltzmann transport (12 atoms, 22 bands, 339 irreducible k-points): 9 s on 4 vCPUs (AMD EPYC).", "BoltzTraP2, band interpolation and search for valleys (12 atoms, 22 bands, 339 irreducible k-points): 5 s on 4 vCPUs (AMD EPYC).", "Together these used 26 vCPU-hours."]}}